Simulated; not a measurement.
{"formula": "Ca2RhGa", "space_group": "R3m", "property": "orbital make-up of the electronic states", "method": {"name": "r²SCAN+rVV10, with Löwdin's projections of the states", "program": "our DFT code", "known_error": "In our tests on 61 crystals, our DFT code and VASP agreed within 0.05 eV on a centre and 1 point on a share nine times in ten, but another choice of orbitals often changes a share by 10 to 60% of itself, and typically moves a centre by 0.1 eV, or by 0.3 for an early metal's d and 0.7 for a metal's p."}, "notes": ["Our DFT code projects the states on free atoms' orbitals, made orthogonal by Löwdin's method, and our own script averages over energy, so counts and shares are approximate.", "A shell's centre is the mean energy of the middle 80% of its filled states, over all its element's atoms, and its marks are the means around their 10% and 90% points. Its count includes its share of the bonds, so a formally empty shell has one too.", "Energies are from the Fermi level, and states are counted down to −12 eV, or −17 for Ga 4s and Ga 4p. A shell may have gaps between its marks, so its centre is a mean and needn't be a level. Weight in a distant band can pull a mark far out, and the centre too.", "Densities of states are of both spins, and are converged to about 5%, except beside narrow peaks and in dips. Those at the Fermi level are averaged over about 0.1 eV, so beside a steep edge they take in its tail.", "The rest of the states lies in shells that aren't named, such as most elements' outer s, or in no orbital, as between the atoms. Most metals' empty p shells aren't projected on, so their neighbours' counts and shares take in part of that weight.", "The empty d shell of Ca is projected on for the shares, and not for the counts.", "The d shell of Ca is wide enough to take in part of the neighbours' states, so its weight at the Fermi level can be too high."], "values": {"filled_shells": {"Rh 4d": {"electrons_per_atom": 8.7, "centre_eV": -2.4, "lower_mark_eV": -3.6, "upper_mark_eV": -1.4}, "Ga 4s": {"electrons_per_atom": 1.5, "centre_eV": -6.73, "lower_mark_eV": -7.8, "upper_mark_eV": -2.3}, "Ga 4p": {"electrons_per_atom": 2.5, "centre_eV": -2.66, "lower_mark_eV": -3.7, "upper_mark_eV": -0.5}}, "states_at_the_fermi_level_per_eV_per_atom": 0.65, "mean_states_per_eV_per_atom_in_ranges_from_the_fermi_level": {"−1.5 to 0 eV": 0.48, "−0.3 to 0 eV": 0.56, "0 to 0.3 eV": 0.74, "0 to 1.5 eV": 0.78}, "shares_at_the_fermi_level_percent": {"Ca 3d": 30, "Ga 4p": 27, "Rh 4d": 17, "Ga 4s": 3, "the rest": 23}, "states_at_the_fermi_level_per_eV_per_atom_of_its_element": {"Ca 3d": 0.39, "Rh 4d": 0.45, "Ga 4s": 0.074, "Ga 4p": 0.69}}, "structure": {"cell": {"a": 4.215, "c": 21.9}, "sites": [["Ca", "3a", 0, 0, 0], ["Ca", "3a", 0, 0, 0.1751], ["Rh", "3a", 0, 0, 0.4204], ["Ga", "3a", 0, 0, 0.7544]], "relaxed_in": "r²SCAN+rVV10", "starting_structure": "a calculated one from the Alexandria database"}, "ground_state": {"method": "r²SCAN+rVV10", "program": "our DFT code", "energy_above_hull_meV_per_atom": 62, "magnetic_order": "none"}, "notes_on_the_results": {"notes": ["Within 1.5 eV of the Fermi level the density of states, per eV and atom and averaged over about 0.1 eV, is highest (0.88) at +0.55 eV. Within 1.5 eV of the Fermi level it is lowest (0.27) at −1.05 eV."]}, "run_times": {"this_property": ["Our DFT code, r²SCAN+rVV10 single point with density of states, 2 runs (4 atoms, 10×10×10 k-mesh, 18×18×18 k-mesh for the density of states): 18 to 21 s each on 16 vCPUs (AMD EPYC).", "Of these, the runs added for the analysis of the shells (methods run: r²SCAN+rVV10) used 4.8 vCPU-minutes.", "Of these, the runs added for the analysis of the Fermi level (methods run: r²SCAN+rVV10) used 5.6 vCPU-minutes.", "A calculation may also rest on runs that weren't added for it."]}}